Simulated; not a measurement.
{"film": "organosilicate glass (SiCOH) with CH₂ as a quarter of its bridges", "gas": "HCl", "bond": "Si–O", "reaction": "Si–O + HCl → Si–Cl + H–O", "method": "Plane-wave PAW DFT in VASP 6.6.1, at Γ, in fixed periodic cells with one molecule and no spin. The learned potential PET-MAD, with D3(BJ), proposed paths from each bond's roomiest sides, chose the bonds that DFT repeats, and chose the optimiser's steps. r²SCAN+rVV10 converged every minimum and saddle on its own forces at 400 eV, and relaxed down both sides of each saddle. Vibrations, and the energies that an outcome or a doubt quotes, are also at those settings. The other energies are single points at those structures, at 600 eV and with harder PAW datasets for most non-metals, in r²SCAN+rVV10, r²SCAN, rev-vdW-DF2 and PBE0-D3(BJ), of which the last three may prefer other structures. The top and the products were also tried as a triplet and with opposed spins, in r²SCAN+rVV10.", "cells": "The film is modelled by 5 periodic cells, with no surface, which were chosen from 12 for a low energy and a wide gap. Each was built from chosen groups, with no dangling bond, by Wooten, Winer and Weaire's bond switching on our own rough springs, at a chosen 1.75 g/cm³, so its chemistry is assumed, and a deposited film has more defects. The learned potential PET-MAD-S 1.6 then relaxed each, with or without a brief anneal, and kept whichever of 50 or more local disturbances lowered it, and r²SCAN+rVV10 relaxed it to zero stress. This record uses 3 of them, with their atoms relaxed again in VASP.", "atoms_in_a_cell": {"Si": 32, "C": 16, "O": 48, "H": 32}, "check_against_measurements": "These reactions missed our check against the literature, which is thin, and covers only H₂O and H₂ at Si–O, Ge–O, Si–Si and Si–N. With zero-point energies, r²SCAN+rVV10's lowest energies of reaction were 0.5 to 1.6 eV under four measured enthalpies, in silica, a sodium silicate and amorphous silicon, with one sign right. That mean error of 1.1 eV, or 530% of their size, misses both our first mark of 35% and the looser 0.3 eV that replaced it. Looking afterwards, we found each measured value between our lowest and typical ones, so these quickly made cells' most strained bonds are probably weaker than those that such measurements see. Only two of three measured orders were right, as H₂ came out harder to free from silicon than from its nitride. Two barriers met their mark of 25% on average, which says little: H₂'s release from silicon was 36% too high, and SiO₂'s typical barrier for H₂O matched a value that a model only extrapolates from the growth of cracks.", "known_errors": "In 14 such reactions of small molecules, all four functionals put the top too low against CCSD(T), by 0.16 to 0.23 eV on average (12 to 18%). So their agreement doesn't bound the error, and a rate may be 10³ to 10⁴ times too high at 25 °C, though tunnelling would raise the true one. Their energies of reaction were 0.03 to 0.05 eV off (4 to 8%). At 26 bonds in films, none of them a sulphide or selenide, our second DFT code agreed in r²SCAN+rVV10 to about 0.01 eV (1 to 2%). So did a 2×2×2 mesh, but for In₂O₃ and silicon's Si–Si, where it was 0.05 to 0.08 eV higher (3 to 13%). The search can miss the molecule's lowest pose near a bond, which leaves a barrier too low. The rest is by the learned potential. In a cell twice as wide, tops moved by 0.05 eV on average (3%) and products by 0.08 eV (13%), mostly down. The choice of random bonds leaves a typical value unsure by about 0.2 eV (11% of a top, and 27% of an energy of reaction), and a lowest value depends on these cells' few most strained bonds. In eight cases of silicon's compounds with no metal, a search with twice the effort moved no lowest or median top or energy of reaction by over 0.07 eV (7% of their mean size).", "definitions": "The molecule H–Y splits across one of the film's bonds M–X, to give M–Y and X–H. Here M is Si, X is O, and Y is the molecule's Cl. Energies over the free gas include the strain of making room in a cell of fixed volume, which a surface would spare, and which can outweigh the bonds' own energies in a dense film or for a large molecule. The molecule reacts alone, inside the film. A second molecule, a surface, a charge or a radical can lower the barrier greatly. Other reactions, as where H goes to an atom that isn't bonded to M, weren't searched, and may be easier or end lower. These products too may lie lower once they have moved further apart. The top is the path's highest saddle, and the barrier counts from the lowest minimum found before it, which is usually the intact molecule near the bond or bound to M. Its way through the film to that minimum isn't included, and may be the slower step. The potential also proposed other forms of the molecule and of the products near the path's two ends, and the ways between those and the path weren't followed. The energy of reaction is that of the products' lowest form found. Where the film relaxed lower once the gas was taken away, energies count from that. Rates are for one bond, by harmonic transition-state theory, with no tunnelling or back reaction. Only the molecule, M, X and X's own H vibrate, none more softly than 60 cm⁻¹. A prefactor goes with the barrier as given, and so holds the zero-point term. The rate at 1 bar is the rate once there times the chance that a molecule is there, in equilibrium with an ideal gas, and free energies have each gas at 1 bar. The film needn't last at these temperatures.", "search": "The cells have 288 such bonds. The potential searched 24 at random, and 24 more whose tops or products were their cell's lowest in a quicker look at the rest. At the random ones it found a saddle at 21 and products that didn't last at 3. Those counts aren't DFT's.", "summary_eV": {"the lowest top over the free gas": {"r²SCAN+rVV10": 0.83, "r²SCAN": 1.11, "rev-vdW-DF2": 0.78, "PBE0-D3(BJ)": 0.88, "note": "M and X stay bonded."}, "the barrier at the bond with the lowest top": {"r²SCAN+rVV10": 1.31, "r²SCAN": 1.37, "rev-vdW-DF2": 1.26, "PBE0-D3(BJ)": 1.39, "note": "M and X stay bonded."}, "the lowest energy of reaction": {"r²SCAN+rVV10": 0.07, "r²SCAN": 0.27, "rev-vdW-DF2": 0.12, "PBE0-D3(BJ)": 0.0}, "a typical top over the free gas": {"r²SCAN+rVV10": 1.58, "r²SCAN": 1.86, "rev-vdW-DF2": 1.54, "PBE0-D3(BJ)": 1.61, "note": "It's over 3 bonds. M and X stay bonded at 3 of them. A doubt at one of them: The path's stretches weren't all joined by saddles' own descents, so it may have a further hump. The path's own end is only 0.05 eV under its top, so the way on to the products' lowest form may pass higher."}, "a typical barrier": {"r²SCAN+rVV10": 1.89, "r²SCAN": 1.93, "rev-vdW-DF2": 1.81, "PBE0-D3(BJ)": 1.91, "note": "It's over 3 bonds. M and X stay bonded at 3 of them. A doubt at one of them: The path's stretches weren't all joined by saddles' own descents, so it may have a further hump. The path's own end is only 0.05 eV under its top, so the way on to the products' lowest form may pass higher."}, "a typical energy of reaction": {"r²SCAN+rVV10": 1.09, "r²SCAN": 1.36, "rev-vdW-DF2": 1.1, "PBE0-D3(BJ)": 1.09, "note": "It's over 3 bonds. M and X stay bonded at 3 of them."}}, "methods_agree_on": {"the sign of the lowest energy of reaction": true, "the sign of a typical energy of reaction": true, "the order of the bonds' tops": false, "the order of their energies of reaction": true}, "bonds": [{"cell": 1, "atoms_M_and_X": [13, 90], "chosen_for": "low products", "outcome": "The path has one saddle. The barrier counts from another minimum of the molecule's, which lies 0.05 eV under the path's start. With the rest of the film held, the reacting atoms have no unstable vibration at the top, so their softest stands in for it, and any rate is rougher.", "over_the_free_gas_and_the_bare_film_eV": {"before the top": {"r²SCAN+rVV10": -0.16, "r²SCAN": 0.09, "rev-vdW-DF2": -0.11, "PBE0-D3(BJ)": -0.14}, "top": {"r²SCAN+rVV10": 1.47, "r²SCAN": 1.71, "rev-vdW-DF2": 1.45, "PBE0-D3(BJ)": 1.45}, "products": {"r²SCAN+rVV10": 0.07, "r²SCAN": 0.27, "rev-vdW-DF2": 0.12, "PBE0-D3(BJ)": 0.0}}, "barrier_eV": {"r²SCAN+rVV10": 1.64, "r²SCAN": 1.62, "rev-vdW-DF2": 1.56, "PBE0-D3(BJ)": 1.59}, "r²SCAN+rVV10": {"zero-point_energies_to_add_eV": {"before the top": 0.06, "top": 0.12, "products": 0.14}, "bare_film": {"M's_neighbours_Å": "O 1.62, O 1.63, O 1.63, C 1.85", "X's_neighbours_Å": "Si 1.63, Si 1.63", "angles_at_X_from_M_degrees": [148], "distances_Å": {"M–X": 1.63}, "Bader_charges": {"M": 3.15, "X": -1.65}, "gap_at_Γ_eV": {"r²SCAN+rVV10": 5.5, "PBE0-D3(BJ)": 7.17}}, "before the top": {"distances_Å": {"M–X": 1.63, "M–Y": 3.83, "Y–H": 1.29, "X–H": 4.33}, "Bader_charges": {"M": 3.15, "X": -1.65, "Y": -0.34, "H": 0.34}, "Y's_neighbours_Å": "H 1.29", "gap_at_Γ_eV": {"r²SCAN+rVV10": 5.51, "PBE0-D3(BJ)": 7.19}}, "top": {"distances_Å": {"M–X": 2.14, "M–Y": 2.31, "Y–H": 2.05, "X–H": 0.99}, "Bader_charges": {"M": 3.03, "X": -1.48, "Y": -0.74, "H": 0.64}, "gap_at_Γ_eV": {"r²SCAN+rVV10": 5.39, "PBE0-D3(BJ)": 7.08}}, "products": {"distances_Å": {"M–X": 3.62, "M–Y": 2.06, "Y–H": 2.9, "X–H": 0.97}, "Bader_charges": {"M": 3.06, "X": -1.49, "Y": -0.76, "H": 0.67}, "Y's_neighbours_Å": "Si 2.06", "gap_at_Γ_eV": {"r²SCAN+rVV10": 5.58, "PBE0-D3(BJ)": 7.28}}, "atoms_about_M_at_the_top_Å": "Si(M) 0.00 0.00 0.00; O -1.19 0.63 -0.93; O 1.27 0.16 -1.03; C -0.11 -1.83 0.35; O(X) 1.30 1.08 1.30; Cl(Y) -1.19 0.48 1.92; H(H) 0.83 0.74 2.10; H 0.65 -2.05 1.11; H -1.08 -2.05 0.81; Si 1.65 2.70 1.70; H -3.51 0.95 0.64; H 2.23 -0.57 3.11; O 0.31 3.59 1.59; O 2.78 3.16 0.66; H -3.11 -0.17 3.03; C 2.22 2.70 3.44; H 1.40 2.35 4.08; H 3.04 1.97 3.54", "rates": {"25 °C": {"log10_prefactor_per_s": 10.9, "log10_rate_once_there_per_s": -16.8, "log10_rate_at_1_bar_per_s": -21.8, "its_range_over_the_methods": [-25.9, -21.4], "free_energy_of_reaction_eV": 0.65}, "400 °C": {"log10_prefactor_per_s": 11.5, "log10_rate_once_there_per_s": -0.8, "log10_rate_at_1_bar_per_s": -6.9, "its_range_over_the_methods": [-8.7, -6.7], "free_energy_of_reaction_eV": 1.22}, "900 °C": {"log10_prefactor_per_s": 11.6, "log10_rate_once_there_per_s": 4.6, "log10_rate_at_1_bar_per_s": -1.7, "its_range_over_the_methods": [-2.7, -1.6], "free_energy_of_reaction_eV": 1.95}}}}, {"cell": 2, "atoms_M_and_X": [32, 63], "chosen_for": "a low top", "outcome": "The path has one saddle. M and X stay bonded in the products.", "over_the_free_gas_and_the_bare_film_eV": {"before the top": {"r²SCAN+rVV10": -0.46, "r²SCAN": -0.22, "rev-vdW-DF2": -0.45, "PBE0-D3(BJ)": -0.46}, "top": {"r²SCAN+rVV10": 0.85, "r²SCAN": 1.12, "rev-vdW-DF2": 0.9, "PBE0-D3(BJ)": 0.83}, "products": {"r²SCAN+rVV10": 0.6, "r²SCAN": 0.88, "rev-vdW-DF2": 0.65, "PBE0-D3(BJ)": 0.59}}, "barrier_eV": {"r²SCAN+rVV10": 1.31, "r²SCAN": 1.34, "rev-vdW-DF2": 1.35, "PBE0-D3(BJ)": 1.3}, "r²SCAN+rVV10": {"zero-point_energies_to_add_eV": {"before the top": 0.05, "top": 0.11, "products": 0.15}, "top's_imaginary_wavenumber_with_the_rest_of_the_film_held_per_cm": 146, "bare_film": {"M's_neighbours_Å": "O 1.63, O 1.65, C 1.85, C 1.87", "X's_neighbours_Å": "Si 1.63, Si 1.64", "angles_at_X_from_M_degrees": [134], "distances_Å": {"M–X": 1.63}, "Bader_charges": {"M": 3.03, "X": -1.65}, "gap_at_Γ_eV": {"r²SCAN+rVV10": 5.43, "PBE0-D3(BJ)": 7.13}}, "before the top": {"distances_Å": {"M–X": 1.63, "M–Y": 5.24, "Y–H": 1.3, "X–H": 4.05}, "Bader_charges": {"M": 3.03, "X": -1.65, "Y": -0.35, "H": 0.34}, "Y's_neighbours_Å": "H 1.30", "gap_at_Γ_eV": {"r²SCAN+rVV10": 5.49, "PBE0-D3(BJ)": 7.21}}, "top": {"distances_Å": {"M–X": 1.83, "M–Y": 2.52, "Y–H": 2.85, "X–H": 0.97}, "Bader_charges": {"M": 2.93, "X": -1.51, "Y": -0.76, "H": 0.66}, "gap_at_Γ_eV": {"r²SCAN+rVV10": 5.0, "PBE0-D3(BJ)": 6.72}}, "products": {"distances_Å": {"M–X": 1.81, "M–Y": 2.38, "Y–H": 3.65, "X–H": 0.98}, "Bader_charges": {"M": 2.95, "X": -1.51, "Y": -0.76, "H": 0.66}, "Y's_neighbours_Å": "Si 2.38", "gap_at_Γ_eV": {"r²SCAN+rVV10": 5.26, "PBE0-D3(BJ)": 6.98}}, "atoms_about_M_at_the_top_Å": "Si(M) 0.00 0.00 0.00; O 0.22 -1.46 0.82; O(X) -1.75 -0.43 -0.30; C 1.17 -0.30 -1.40; C 0.30 1.21 1.40; H(H) -2.33 0.13 0.26; H 1.37 1.04 1.63; H 1.80 0.60 -1.43; H 1.82 -1.14 -1.12; H 0.21 2.25 1.09; Cl(Y) -0.83 1.96 -1.35; Si -2.49 -0.75 -1.88; H -1.68 3.31 0.74; O -2.88 -2.31 -1.66; H -3.69 1.34 -1.44; C -3.97 0.39 -1.93; H 0.46 4.46 -1.11; O -4.38 0.53 2.20; H -1.07 4.67 -1.91", "rates": {"25 °C": {"log10_prefactor_per_s": 10.9, "log10_rate_once_there_per_s": -11.3, "log10_rate_at_1_bar_per_s": -11.5, "its_range_over_the_methods": [-15.5, -11.2], "free_energy_of_reaction_eV": 1.19}, "400 °C": {"log10_prefactor_per_s": 11.5, "log10_rate_once_there_per_s": 1.6, "log10_rate_at_1_bar_per_s": -1.7, "its_range_over_the_methods": [-3.8, -1.6], "free_energy_of_reaction_eV": 1.76}, "900 °C": {"log10_prefactor_per_s": 11.7, "log10_rate_once_there_per_s": 6.0, "log10_rate_at_1_bar_per_s": 1.5, "its_range_over_the_methods": [0.3, 1.6], "free_energy_of_reaction_eV": 2.49}}}}, {"cell": 3, "atoms_M_and_X": [6, 61], "chosen_for": "being typical", "outcome": "The path has one saddle. The barrier counts from another minimum of the molecule's, which lies 0.41 eV under the path's start. M and X stay bonded in the products.", "over_the_free_gas_and_the_bare_film_eV": {"before the top": {"r²SCAN+rVV10": -0.35, "r²SCAN": -0.11, "rev-vdW-DF2": -0.33, "PBE0-D3(BJ)": -0.34}, "top": {"r²SCAN+rVV10": 1.43, "r²SCAN": 1.7, "rev-vdW-DF2": 1.42, "PBE0-D3(BJ)": 1.45}, "products": {"r²SCAN+rVV10": 1.02, "r²SCAN": 1.29, "rev-vdW-DF2": 1.06, "PBE0-D3(BJ)": 1.03}}, "barrier_eV": {"r²SCAN+rVV10": 1.78, "r²SCAN": 1.81, "rev-vdW-DF2": 1.76, "PBE0-D3(BJ)": 1.79}, "r²SCAN+rVV10": {"zero-point_energies_to_add_eV": {"before the top": 0.05, "top": 0.11, "products": 0.14}, "top's_imaginary_wavenumber_with_the_rest_of_the_film_held_per_cm": 447, "bare_film": {"M's_neighbours_Å": "O 1.63, O 1.63, O 1.63, C 1.86", "X's_neighbours_Å": "Si 1.63, Si 1.64", "angles_at_X_from_M_degrees": [140], "distances_Å": {"M–X": 1.63}, "Bader_charges": {"M": 3.15, "X": -1.64}, "gap_at_Γ_eV": {"r²SCAN+rVV10": 5.35, "PBE0-D3(BJ)": 7.01}}, "before the top": {"distances_Å": {"M–X": 1.63, "M–Y": 5.63, "Y–H": 1.3, "X–H": 5.08}, "Bader_charges": {"M": 3.15, "X": -1.64, "Y": -0.39, "H": 0.38}, "Y's_neighbours_Å": "H 1.30", "gap_at_Γ_eV": {"r²SCAN+rVV10": 5.35, "PBE0-D3(BJ)": 7.04}}, "top": {"distances_Å": {"M–X": 1.91, "M–Y": 2.29, "Y–H": 3.16, "X–H": 0.97}, "Bader_charges": {"M": 3.06, "X": -1.5, "Y": -0.77, "H": 0.66}, "gap_at_Γ_eV": {"r²SCAN+rVV10": 4.97, "PBE0-D3(BJ)": 6.7}}, "products": {"distances_Å": {"M–X": 1.84, "M–Y": 2.26, "Y–H": 3.61, "X–H": 0.98}, "Bader_charges": {"M": 3.07, "X": -1.52, "Y": -0.77, "H": 0.67}, "Y's_neighbours_Å": "Si 2.26", "gap_at_Γ_eV": {"r²SCAN+rVV10": 5.14, "PBE0-D3(BJ)": 6.84}}, "atoms_about_M_at_the_top_Å": "Si(M) 0.00 0.00 0.00; O -0.98 1.33 -0.03; O -1.22 -1.14 -0.28; C 0.72 -0.63 1.62; O(X) 0.79 -0.81 -1.54; Cl(Y) 1.77 1.41 -0.35; H 1.07 0.26 2.16; H 1.66 -1.14 1.36; H(H) 1.33 -1.57 -1.30; Si 0.70 -0.57 -3.24; O -0.32 -1.69 -3.75; H 4.14 -0.22 -0.17; H 2.30 -3.59 -0.40; H 3.42 2.32 1.50; O 2.20 -0.97 -3.70; O 4.00 -1.98 -2.08", "rates": {"25 °C": {"log10_prefactor_per_s": 11.2, "log10_rate_once_there_per_s": -18.8, "log10_rate_at_1_bar_per_s": -20.6, "its_range_over_the_methods": [-25.2, -20.6], "free_energy_of_reaction_eV": 1.59}, "400 °C": {"log10_prefactor_per_s": 11.8, "log10_rate_once_there_per_s": -1.5, "log10_rate_at_1_bar_per_s": -6.0, "its_range_over_the_methods": [-8.1, -6.0], "free_energy_of_reaction_eV": 2.16}, "900 °C": {"log10_prefactor_per_s": 12.0, "log10_rate_once_there_per_s": 4.4, "log10_rate_at_1_bar_per_s": -1.0, "its_range_over_the_methods": [-2.1, -0.9], "free_energy_of_reaction_eV": 2.89}}}}, {"cell": 3, "atoms_M_and_X": [20, 85], "chosen_for": "a low top", "outcome": "The path has one saddle. The barrier counts from another minimum of the molecule's, which lies 0.14 eV under the path's start. With the rest of the film held, the reacting atoms have no unstable vibration at the top, so their softest stands in for it, and any rate is rougher. M and X stay bonded in the products.", "over_the_free_gas_and_the_bare_film_eV": {"before the top": {"r²SCAN+rVV10": -0.48, "r²SCAN": -0.27, "rev-vdW-DF2": -0.48, "PBE0-D3(BJ)": -0.5}, "top": {"r²SCAN+rVV10": 0.83, "r²SCAN": 1.11, "rev-vdW-DF2": 0.78, "PBE0-D3(BJ)": 0.88}, "products": {"r²SCAN+rVV10": 0.53, "r²SCAN": 0.79, "rev-vdW-DF2": 0.47, "PBE0-D3(BJ)": 0.53}}, "barrier_eV": {"r²SCAN+rVV10": 1.31, "r²SCAN": 1.37, "rev-vdW-DF2": 1.26, "PBE0-D3(BJ)": 1.39}, "r²SCAN+rVV10": {"zero-point_energies_to_add_eV": {"before the top": 0.05, "top": 0.1, "products": 0.14}, "bare_film": {"M's_neighbours_Å": "O 1.63, O 1.63, O 1.64, C 1.83", "X's_neighbours_Å": "Si 1.63, Si 1.66", "angles_at_X_from_M_degrees": [130], "distances_Å": {"M–X": 1.63}, "Bader_charges": {"M": 3.15, "X": -1.63}, "gap_at_Γ_eV": {"r²SCAN+rVV10": 5.35, "PBE0-D3(BJ)": 7.01}}, "before the top": {"distances_Å": {"M–X": 1.63, "M–Y": 5.65, "Y–H": 1.31, "X–H": 4.89}, "Bader_charges": {"M": 3.15, "X": -1.63, "Y": -0.4, "H": 0.38}, "Y's_neighbours_Å": "H 1.31", "gap_at_Γ_eV": {"r²SCAN+rVV10": 5.36, "PBE0-D3(BJ)": 7.07}}, "top": {"distances_Å": {"M–X": 1.85, "M–Y": 2.53, "Y–H": 1.85, "X–H": 1.01}, "Bader_charges": {"M": 3.07, "X": -1.55, "Y": -0.72, "H": 0.65}, "gap_at_Γ_eV": {"r²SCAN+rVV10": 5.35, "PBE0-D3(BJ)": 7.02}}, "products": {"distances_Å": {"M–X": 2.04, "M–Y": 2.16, "Y–H": 2.67, "X–H": 1.0}, "Bader_charges": {"M": 3.07, "X": -1.53, "Y": -0.76, "H": 0.67}, "Y's_neighbours_Å": "Si 2.16", "gap_at_Γ_eV": {"r²SCAN+rVV10": 5.28, "PBE0-D3(BJ)": 7.02}}, "atoms_about_M_at_the_top_Å": "Si(M) 0.00 0.00 0.00; O -0.32 -0.99 -1.27; O 1.61 0.25 -0.34; C -0.22 -0.96 1.55; O(X) -0.13 1.74 0.60; H(H) -1.04 1.97 0.20; H 0.26 -1.94 1.38; H -1.28 -1.16 1.72; Cl(Y) -2.32 0.84 -0.52; H 1.22 0.44 -2.63; Si 0.15 2.60 2.07; C -0.35 1.41 3.40; O 0.25 3.50 -1.43; H 2.18 3.25 0.95; C 1.93 3.08 2.00; O -0.82 3.89 1.99; O -1.98 4.35 -0.33; H -4.09 0.01 -2.55", "rates": {"25 °C": {"log10_prefactor_per_s": 11.1, "log10_rate_once_there_per_s": -11.0, "log10_rate_at_1_bar_per_s": -11.1, "its_range_over_the_methods": [-15.1, -10.3], "free_energy_of_reaction_eV": 1.1}, "400 °C": {"log10_prefactor_per_s": 11.4, "log10_rate_once_there_per_s": 1.6, "log10_rate_at_1_bar_per_s": -1.8, "its_range_over_the_methods": [-3.9, -1.4], "free_energy_of_reaction_eV": 1.69}, "900 °C": {"log10_prefactor_per_s": 11.5, "log10_rate_once_there_per_s": 5.9, "log10_rate_at_1_bar_per_s": 1.3, "its_range_over_the_methods": [0.1, 1.5], "free_energy_of_reaction_eV": 2.43}}}}, {"cell": 3, "atoms_M_and_X": [30, 49], "chosen_for": "being typical", "outcome": "The path has one saddle. The barrier counts from another minimum of the molecule's, which lies 0.41 eV under the path's start. The products' lowest form is 0.27 eV under the path's own end. M and X stay bonded in the products.", "over_the_free_gas_and_the_bare_film_eV": {"before the top": {"r²SCAN+rVV10": -0.34, "r²SCAN": -0.1, "rev-vdW-DF2": -0.32, "PBE0-D3(BJ)": -0.33}, "top": {"r²SCAN+rVV10": 1.41, "r²SCAN": 1.69, "rev-vdW-DF2": 1.44, "PBE0-D3(BJ)": 1.44}, "products": {"r²SCAN+rVV10": 0.78, "r²SCAN": 1.05, "rev-vdW-DF2": 0.81, "PBE0-D3(BJ)": 0.8}}, "barrier_eV": {"r²SCAN+rVV10": 1.76, "r²SCAN": 1.79, "rev-vdW-DF2": 1.76, "PBE0-D3(BJ)": 1.76}, "r²SCAN+rVV10": {"zero-point_energies_to_add_eV": {"before the top": 0.05, "top": 0.13, "products": 0.15}, "top's_imaginary_wavenumber_with_the_rest_of_the_film_held_per_cm": 72, "bare_film": {"M's_neighbours_Å": "O 1.61, O 1.61, O 1.62, O 1.63", "X's_neighbours_Å": "Si 1.62, Si 1.63", "angles_at_X_from_M_degrees": [144], "distances_Å": {"M–X": 1.62}, "Bader_charges": {"M": 3.27, "X": -1.64}, "gap_at_Γ_eV": {"r²SCAN+rVV10": 5.35, "PBE0-D3(BJ)": 7.01}}, "before the top": {"distances_Å": {"M–X": 1.62, "M–Y": 4.69, "Y–H": 1.3, "X–H": 4.65}, "Bader_charges": {"M": 3.27, "X": -1.64, "Y": -0.36, "H": 0.36}, "Y's_neighbours_Å": "H 1.30", "gap_at_Γ_eV": {"r²SCAN+rVV10": 5.36, "PBE0-D3(BJ)": 7.04}}, "top": {"distances_Å": {"M–X": 1.96, "M–Y": 2.25, "Y–H": 2.39, "X–H": 0.98}, "Bader_charges": {"M": 3.19, "X": -1.48, "Y": -0.76, "H": 0.64}, "gap_at_Γ_eV": {"r²SCAN+rVV10": 5.22, "PBE0-D3(BJ)": 6.91}}, "products": {"distances_Å": {"M–X": 2.05, "M–Y": 2.11, "Y–H": 3.53, "X–H": 0.99}, "Bader_charges": {"M": 3.21, "X": -1.51, "Y": -0.76, "H": 0.68}, "Y's_neighbours_Å": "Si 2.11", "gap_at_Γ_eV": {"r²SCAN+rVV10": 5.34, "PBE0-D3(BJ)": 7.02}}, "atoms_about_M_at_the_top_Å": "Si(M) 0.00 0.00 0.00; O 0.28 0.50 -1.51; O -1.60 0.21 0.28; O -0.04 -1.64 0.13; O(X) 0.17 1.71 0.94; Cl(Y) 2.10 -0.09 0.81; H(H) 0.53 1.42 1.80; H -0.28 -0.94 2.56; Si -0.14 -0.26 -2.91; Si 0.83 3.24 0.67; H 1.95 -2.27 2.25; O 2.33 3.12 0.16; O -0.13 3.98 -0.36; H -0.16 2.09 3.46; O 0.82 3.76 2.18; C -0.79 1.83 4.32; H 4.47 -0.02 1.94", "rates": {"25 °C": {"log10_prefactor_per_s": 10.8, "log10_rate_once_there_per_s": -18.9, "log10_rate_at_1_bar_per_s": -20.6, "its_range_over_the_methods": [-25.3, -20.6], "free_energy_of_reaction_eV": 1.37}, "400 °C": {"log10_prefactor_per_s": 11.4, "log10_rate_once_there_per_s": -1.7, "log10_rate_at_1_bar_per_s": -6.2, "its_range_over_the_methods": [-8.3, -6.2], "free_energy_of_reaction_eV": 1.95}, "900 °C": {"log10_prefactor_per_s": 11.6, "log10_rate_once_there_per_s": 4.1, "log10_rate_at_1_bar_per_s": -1.2, "its_range_over_the_methods": [-2.3, -1.2], "free_energy_of_reaction_eV": 2.7}}}}, {"cell": 3, "atoms_M_and_X": [32, 60], "chosen_for": "being typical", "outcome": "The path has 2 saddles. The barrier counts from another minimum of the molecule's, which lies 0.05 eV under the path's start. With the rest of the film held, the reacting atoms have no unstable vibration at the top, so their softest stands in for it, and any rate is rougher. The products' lowest form is 0.36 eV under the path's own end. M and X stay bonded in the products.", "over_the_free_gas_and_the_bare_film_eV": {"before the top": {"r²SCAN+rVV10": -0.24, "r²SCAN": -0.01, "rev-vdW-DF2": -0.18, "PBE0-D3(BJ)": -0.25}, "top": {"r²SCAN+rVV10": 1.9, "r²SCAN": 2.2, "rev-vdW-DF2": 1.74, "PBE0-D3(BJ)": 1.94}, "products": {"r²SCAN+rVV10": 1.46, "r²SCAN": 1.73, "rev-vdW-DF2": 1.42, "PBE0-D3(BJ)": 1.45}}, "barrier_eV": {"r²SCAN+rVV10": 2.14, "r²SCAN": 2.2, "rev-vdW-DF2": 1.93, "PBE0-D3(BJ)": 2.19}, "r²SCAN+rVV10": {"zero-point_energies_to_add_eV": {"before the top": 0.06, "top": 0.13, "products": 0.15}, "each_step's_start,_saddle_and_end_over_the_path's_start,_at_the_search's_settings,_eV": [[0.0, 1.84, 1.09], [0.94, 2.1, 2.05]], "bare_film": {"M's_neighbours_Å": "O 1.62, O 1.62, O 1.63, C 1.83", "X's_neighbours_Å": "Si 1.62, Si 1.62", "angles_at_X_from_M_degrees": [142], "distances_Å": {"M–X": 1.62}, "Bader_charges": {"M": 3.17, "X": -1.64}, "gap_at_Γ_eV": {"r²SCAN+rVV10": 5.35, "PBE0-D3(BJ)": 7.01}}, "before the top": {"distances_Å": {"M–X": 1.62, "M–Y": 4.47, "Y–H": 1.32, "X–H": 5.69}, "Bader_charges": {"M": 3.17, "X": -1.64, "Y": -0.46, "H": 0.42}, "Y's_neighbours_Å": "H 1.32", "gap_at_Γ_eV": {"r²SCAN+rVV10": 5.34, "PBE0-D3(BJ)": 7.01}}, "top": {"distances_Å": {"M–X": 1.75, "M–Y": 2.66, "Y–H": 3.78, "X–H": 1.01}, "Bader_charges": {"M": 3.09, "X": -1.56, "Y": -0.75, "H": 0.68}, "gap_at_Γ_eV": {"r²SCAN+rVV10": 4.92, "PBE0-D3(BJ)": 6.61}}, "products": {"distances_Å": {"M–X": 1.79, "M–Y": 2.31, "Y–H": 3.71, "X–H": 1.01}, "Bader_charges": {"M": 3.1, "X": -1.56, "Y": -0.76, "H": 0.69}, "Y's_neighbours_Å": "Si 2.31", "gap_at_Γ_eV": {"r²SCAN+rVV10": 5.17, "PBE0-D3(BJ)": 6.81}}, "atoms_about_M_at_the_top_Å": "Si(M) 0.00 0.00 0.00; O -0.93 1.04 0.83; O 1.24 -0.35 1.05; O(X) -0.71 -1.57 0.32; C 0.98 0.48 -1.47; H(H) -0.45 -1.85 1.25; H 2.03 0.49 -1.16; H 0.88 -0.28 -2.24; Cl(Y) -1.66 -0.42 -2.04; Si -2.05 -2.50 -0.29; O -1.10 0.13 3.37; O -0.72 -2.38 2.84; O -3.43 -1.70 -0.15; O -2.13 -3.55 0.98; C -1.59 -3.60 -1.69; H -3.84 0.53 -1.91; Si -0.84 -1.31 4.10; O 0.46 -4.37 0.14; H -1.65 -3.10 -2.66; Si -1.52 -3.77 2.45", "rates": {"25 °C": {"log10_prefactor_per_s": 10.6, "log10_rate_once_there_per_s": -25.6, "log10_rate_at_1_bar_per_s": -29.2, "its_range_over_the_methods": [-34.3, -26.6], "free_energy_of_reaction_eV": 2.05}, "400 °C": {"log10_prefactor_per_s": 11.2, "log10_rate_once_there_per_s": -4.8, "log10_rate_at_1_bar_per_s": -10.3, "its_range_over_the_methods": [-12.5, -9.1], "free_energy_of_reaction_eV": 2.65}, "900 °C": {"log10_prefactor_per_s": 11.4, "log10_rate_once_there_per_s": 2.2, "log10_rate_at_1_bar_per_s": -3.8, "its_range_over_the_methods": [-5.0, -3.1], "free_energy_of_reaction_eV": 3.43}}}, "doubts": ["Some of these results are doubtful; see the notes after them."], "notes_on_the_results": {"doubts": ["The path's stretches weren't all joined by saddles' own descents, so it may have a further hump.", "The path's own end is only 0.05 eV under its top, so the way on to the products' lowest form may pass higher."]}}], "run_times": ["r²SCAN+rVV10 relaxation of the film alone, in VASP, 3 runs (128 atoms): 240 to 320 s each on 16 vCPUs (AMD EPYC, Intel Xeon).", "a search for the reaction's paths with the learned potential PET-MAD and D3(BJ), 3 runs (130 atoms): 4,139 to 6,518 s each on 8 vCPUs (AMD EPYC, Intel Xeon).", "r²SCAN+rVV10 search for the saddle and its two sides, in VASP, with the learned potential PET-MAD choosing the steps, 6 runs (130 atoms): 1,557 to 9,822 s each on 16 vCPUs (AMD EPYC).", "r²SCAN+rVV10 relaxation of the products, in VASP, with the learned potential PET-MAD choosing the steps, 6 runs (130 atoms): 223 to 418 s each on 16 vCPUs (AMD EPYC, Intel Xeon).", "single points in r²SCAN+rVV10, then rev-vdW-DF2, then r²SCAN, then PBE0-D3(BJ), in VASP, 22 runs (2 to 130 atoms): 176 to 2,352 s each on 16 vCPUs (AMD EPYC, Intel Xeon).", "r²SCAN+rVV10 vibrations of the reacting atoms, by finite differences, in VASP, 24 runs (128 to 130 atoms): 618 to 1,963 s each on 16 vCPUs (AMD EPYC, Intel Xeon).", "r²SCAN+rVV10 single points with no spin, opposed spins and as a triplet, in VASP, 12 runs (130 atoms): 456 to 1,644 s each on 16 vCPUs (AMD EPYC, Intel Xeon).", "r²SCAN+rVV10 relaxation of the film once the gas is taken out, in VASP, with the learned potential PET-MAD choosing the steps, 6 runs (128 atoms): 299 to 497 s each on 16 vCPUs (AMD EPYC, Intel Xeon).", "r²SCAN+rVV10 relaxation and vibrations of the free gas, in VASP (2 atoms): 303 s on 16 vCPUs (Intel Xeon)."]}